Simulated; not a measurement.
{"formula": "Ag2Sb3Te3Se2", "space_group": "I4/mmm", "property": "plasma frequency and Fermi velocity", "method": {"name": "r²SCAN+rVV10", "program": "The DFT code and BoltzTraP2 26.3.1", "known_error": "In our tests on 28 metals, its plasma frequencies missed the measured ones by 13% in the median and were mostly too high, most of all in the magnets Fe and FeSn, at 1.7 and 2.6 times the measured."}, "notes": ["BoltzTraP2 interpolated the bands from 10074 irreducible k-points. The sums over the Fermi surface are at 300 K, without spin–orbit coupling. The plasma frequency is Drude's, unscreened. All electrons are taken to have one mean free path λ, which isn't calculated. Correlations that make electrons heavier are left out."], "caution": "Some of these results are doubtful; see the notes after them.", "structure": {"cell": {"a": 4.392, "c": 29.885}, "sites": [["Ag", "4d", 0, 0.5, 0.25], ["Sb", "2a", 0, 0, 0], ["Sb", "4e", 0, 0, 0.3885], ["Te", "2b", 0, 0, 0.5], ["Te", "4e", 0, 0, 0.105], ["Se", "4e", 0, 0, 0.3015]], "relaxed_in": "r²SCAN+rVV10", "starting_structure": "a calculated one from the Alexandria database"}, "values": {"plasma_frequency_eV": 4.62, "rms_fermi_velocity_1e5_m_per_s": 8.51, "resistivity_times_mean_free_path_1e-16_ohm_m2": 22.2, "lowest_plasma_frequency_eV": 0.93, "highest_plasma_frequency_eV": 5.61, "resistivity_times_mean_free_path_along_best_axis_1e-16_ohm_m2": 15.2, "resistivity_times_mean_free_path_along_worst_axis_1e-16_ohm_m2": 275}, "ground_state": {"method": "r²SCAN+rVV10", "program": "dft", "energy_above_hull_meV_per_atom": 93, "magnetic_order": "none"}, "notes_on_the_results": {"notes": ["The plasma frequency is 5.61 eV in the ab plane and 0.93 along c, with a root mean square of 4.62. On their own k-mesh, these sums have 0.32 states per eV and atom at the Fermi level.", "The resistivity times λ is 15.2 × 10⁻¹⁶ Ω m² in the ab plane and 275 along c, with a harmonic mean of 22.2.", "These figures aren't quite converged: between the two densest k-meshes that were used, the lowest, the middle and the highest plasma frequency differ by 0.11, 0.07 and 0.07 eV, and their root mean square by 1%."]}, "run_times": {"this_property": ["r²SCAN+rVV10 single point with band energies, 22 runs (10 atoms, 243 k-points): from 6 s (bands at 35 k-points) to 2.1 min (bands at 1,259 k-points) on 16 vCPUs, summing to 15 min.", "BoltzTraP2, band interpolation and Boltzmann transport, 5 runs (10 atoms, 8 bands): from 7 s (35 irreducible k-points) to 17 s (1,300 irreducible k-points) on 4 vCPUs (AMD EPYC), summing to 50 s.", "BoltzTraP2, band interpolation and Boltzmann transport, 2 runs (10 atoms, 8 bands): 86 s (3,582 irreducible k-points) and 8.4 min (10,074 irreducible k-points) on 32 vCPUs (AMD EPYC).", "Together these used 9.4 vCPU-hours."]}}